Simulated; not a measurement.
{"series": "About 7.5 foreign atoms per nm² between two crystals of Ir2Si-terminated IrSi(101)", "what_changes": "their element", "about": "These values are gathered from the members' own records, and the series may have further members that aren't given here. A pair of members is compared in the methods that have both. The methods disagree on it if two put it in opposite orders, each by more than any stated margin, and it's otherwise too close to tell if one is within that margin. Signs are counted likewise. A percentage is null where the mean size is within the margin. Agreement between methods doesn't show that they're right.", "quantities": [{"quantity": "the specific resistance at 300 K, in fΩ m²", "methods_and_checks": ["Landauer transmission at zero bias between perfect leads, by plane-wave DFT, with every method on one structure. The value is 1/G − (1/G₁ + 1/G₂)/2, where G₁ and G₂ are the ballistic conductances of the two leads alone. A join with foreign atoms is in the lowest form that was found with the conductors' faces free to rearrange, and not as a process would leave it. Leads of one conductor are aligned or twinned, so their clean join has no ordinary grain boundary and little or no resistance, whereas two conductors' has its own. Its values can differ twofold between nearly tied forms, or between repeats. This method missed its lab check. On sharp joins of 27 pairs of elemental metals, the main method differed from the resistances measured in cold, mostly sputtered multilayers by a factor of 1.8 on average, with 16 too high, and several off by over threefold. A magnet counted by a quarter of the sum of its two spins' resistances. Without the 4 pairs that mix most in those samples the mean factor was 1.6. Where two pairs' measurements differ by over 75%, it ordered them rightly 83% of the time. Through a layer of h-BN it was many orders of magnitude under the one measurement, whose transferred sheet may not have been in clean contact. We found no usable measurement for a conducting liner, a residue or a compound's join."], "members": [{"member": "Cl", "note": "It has 7.3 per nm². From the bottom up, the repeat's layers of atoms around the Cl are 3 Si / 6 Ir + 6 Si (over 0.8 Å) / 6 Cl / 6 Ir + 6 Si (over 0.8 Å) / 3 Si, with 1.4, 2.5, 2.5 and 1.4 Å between their mean heights. One plane there is crossed by no bond of under 2.76 Å between the leads' atoms. In r²SCAN, PBEsol, LAK and PBEsol+SOC: a crystal's potential in the slab strays from its bulk's by over 0.15 eV somewhere, so the slab may be too short. Other forms, in r²SCAN: 7.61 (0.01 J/m² higher) and 10.4 (0.01 J/m² higher).", "r²SCAN": 8.28, "PBEsol": 8.39, "LAK": 8.06, "PBEsol+SOC": 9.39}, {"member": "F", "note": "It has 7.3 per nm². From the bottom up, the repeat's layers of atoms around the F are 6 Ir + 6 Si (over 0.8 Å) / 6 Ir + 6 Si (over 1.0 Å) / 4 F + 4 Ir + 4 Si (over 1.4 Å) / 3 Ir + 3 Si / 5 Ir + 5 Si + 2 F (over 1.6 Å) / 6 Ir + 6 Si (over 0.8 Å), with 2.2, 2.1, 1.6, 1.7 and 2.1 Å between their mean heights. The plane there that the fewest bonds between the leads' atoms cross has 47% as many as in the lower crystal, counting a bond as fading from 2.48 to 2.76 Å. In r²SCAN, PBEsol, LAK and PBEsol+SOC: a crystal's potential in the slab strays from its bulk's by over 0.15 eV somewhere, so the slab may be too short. Other forms, in r²SCAN: 13.5 (0.00 J/m² higher) and 8.88 (0.01 J/m² higher).", "r²SCAN": 9.14, "PBEsol": 8.79, "LAK": 9.66, "PBEsol+SOC": 8.7}, {"member": "O", "note": "It has 7.3 per nm². From the bottom up, the repeat's layers of atoms around the O are 6 Ir + 6 Si (over 0.9 Å) / 12 Ir + 12 Si + 6 O (over 4.6 Å) / 6 Ir + 6 Si (over 0.8 Å), with 3.5 and 3.5 Å between their mean heights. The plane there that the fewest bonds between the leads' atoms cross has 64% as many as in the lower crystal, counting a bond as fading from 2.48 to 2.76 Å. In r²SCAN, PBEsol, LAK and PBEsol+SOC: a crystal's potential in the slab strays from its bulk's by over 0.15 eV somewhere, so the slab may be too short. Other forms, in r²SCAN: 12.1 (0.10 J/m² higher) and 14.4 (0.11 J/m² higher).", "r²SCAN": 12.0, "PBEsol": 11.5, "LAK": 12.7, "PBEsol+SOC": 10.8}], "agreement": {"margin": 0.02, "all methods": {"on_each_member's_sign": {"agree": 3, "disagree": 0}, "on_each_pair's_order": {"agree": 2, "disagree": 1}}, "PBEsol against r²SCAN": {"on_each_member's_sign": {"agree": 3, "disagree": 0}, "on_each_pair's_order": {"agree": 3, "disagree": 0}, "mean_difference": -0.247, "mean_absolute_difference_as_percent_of_the_mean_size": 3.3, "mean_absolute_difference_in_changes_between_members_as_percent_of_their_mean_size": 16.4}, "LAK against r²SCAN": {"on_each_member's_sign": {"agree": 3, "disagree": 0}, "on_each_pair's_order": {"agree": 3, "disagree": 0}, "mean_difference": 0.333, "mean_absolute_difference_as_percent_of_the_mean_size": 4.9, "mean_absolute_difference_in_changes_between_members_as_percent_of_their_mean_size": 24.7}, "PBEsol+SOC against r²SCAN": {"on_each_member's_sign": {"agree": 3, "disagree": 0}, "on_each_pair's_order": {"agree": 2, "disagree": 1}, "mean_difference": -0.177, "mean_absolute_difference_as_percent_of_the_mean_size": 9.3, "mean_absolute_difference_in_changes_between_members_as_percent_of_their_mean_size": 62.1}}}, {"quantity": "the least work of separation that was found, with the foreign atoms free to take either face, in J/m²", "methods_and_checks": ["Plane-wave DFT, at 0 K, with the other methods as single points. A join with foreign atoms is in the lowest form that was found with the conductors' faces free to rearrange, and not as a process would leave it. Leads of one conductor are aligned or twinned, so their clean join has no ordinary grain boundary and little or no resistance, whereas two conductors' has its own. Its values can differ twofold between nearly tied forms, or between repeats. The work of separation is the least that was found for a cut at the join, with the foreign atoms free to take any place on either face, so a fast crack may need more. The leads' atoms only relax after each such move, though that can rebuild a face. None comes from or goes to the bulk on parting, so the faces keep any vacancies of the join. Works of adhesion missed our lab check, on 12 similar pairs, nearly all with Cu. Clean cells at 0 K differed from the measurements, most of which were made hot, by 99% of their size on average (10 too high)."], "members": [{"member": "Cl", "note": "It has 7.3 per nm². From the bottom up, the repeat's layers of atoms around the Cl are 3 Si / 6 Ir + 6 Si (over 0.8 Å) / 6 Cl / 6 Ir + 6 Si (over 0.8 Å) / 3 Si, with 1.4, 2.5, 2.5 and 1.4 Å between their mean heights. One plane there is crossed by no bond of under 2.76 Å between the leads' atoms. On parting, 1 Ir + 1 Si of the leads moved by over 1 Å (up to 4.0), and the work includes whatever that rebuilding gains.", "r²SCAN": 0.6, "PBEsol": 0.7, "RPBE": 0.16}, {"member": "F", "note": "It has 7.3 per nm². From the bottom up, the repeat's layers of atoms around the F are 6 Ir + 6 Si (over 0.8 Å) / 6 Ir + 6 Si (over 1.0 Å) / 4 F + 4 Ir + 4 Si (over 1.4 Å) / 3 Ir + 3 Si / 5 Ir + 5 Si + 2 F (over 1.6 Å) / 6 Ir + 6 Si (over 0.8 Å), with 2.2, 2.1, 1.6, 1.7 and 2.1 Å between their mean heights. The plane there that the fewest bonds between the leads' atoms cross has 47% as many as in the lower crystal, counting a bond as fading from 2.48 to 2.76 Å. On parting, 5 Ir + 4 Si of the leads moved by over 1 Å (up to 1.9), and the work includes whatever that rebuilding gains.", "r²SCAN": 2.07, "PBEsol": 2.18, "RPBE": 1.34}, {"member": "O", "note": "It has 7.3 per nm². From the bottom up, the repeat's layers of atoms around the O are 6 Ir + 6 Si (over 0.9 Å) / 12 Ir + 12 Si + 6 O (over 4.6 Å) / 6 Ir + 6 Si (over 0.8 Å), with 3.5 and 3.5 Å between their mean heights. The plane there that the fewest bonds between the leads' atoms cross has 64% as many as in the lower crystal, counting a bond as fading from 2.48 to 2.76 Å.", "r²SCAN": 3.01, "PBEsol": 3.18, "RPBE": 2.26}], "agreement": {"margin": 0.05, "all methods": {"on_each_member's_sign": {"agree": 3, "disagree": 0}, "on_each_pair's_order": {"agree": 3, "disagree": 0}}, "PBEsol against r²SCAN": {"on_each_member's_sign": {"agree": 3, "disagree": 0}, "on_each_pair's_order": {"agree": 3, "disagree": 0}, "mean_difference": 0.127, "mean_absolute_difference_as_percent_of_the_mean_size": 6.7, "mean_absolute_difference_in_changes_between_members_as_percent_of_their_mean_size": 2.9}, "RPBE against r²SCAN": {"on_each_member's_sign": {"agree": 3, "disagree": 0}, "on_each_pair's_order": {"agree": 3, "disagree": 0}, "mean_difference": -0.64, "mean_absolute_difference_as_percent_of_the_mean_size": 33.8, "mean_absolute_difference_in_changes_between_members_as_percent_of_their_mean_size": 12.9}}}]}